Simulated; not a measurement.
{"material": "amorphous Sb₄₈Se₅₂", "family": "infrared chalcogenide glasses", "design": {"base": "Se", "second": "Sb", "second_percent": 48, "third": null, "third_percent": 0, "fourth": null, "fourth_percent": 0}, "nominal_atomic_percent": {"Sb": 48.0, "Se": 52.0}, "method": "One cell of this glass, which learned potentials quenched from the melt and DFT then relaxed. One cell's values scatter about the glass's. The melts were cooled under a load, which was chosen to bring six trial glasses near their measured densities. So fast a quench leaves more disorder than a real glass has, and the composition may really crystallise or unmix. VASP then calculated the cells in r²SCAN+rVV10 at one k-point, without spin. A cell counts as relaxed if no force is over 0.15 eV/Å. A learned potential proposes how the ions follow a strain or a field, and directions in which it slides are pinned. That can leave one cell's modulus a fifth too high. The moduli are Voigt's averages, an upper bound. Neighbours are counted within 0.4 Å of the sum of their covalent radii but not across four-membered rings, and their means are over the atoms. The mean bond length averages each kind of bond's median. The formation energy is from the elements' crystals and molecules, whose runs had their own cutoff and k-meshes, with no correction. The electrons' responses are plain r²SCAN's. The spectrum is of independent electrons on a finer mesh, with the empty bands raised by HSE06's shift. Tauc's line is fitted where α is 100,000 to 400,000 per cm. The index is at 1550 nm, from that spectrum alone. The index leaves out the defects' absorption, below the Tauc gap or under 0.25 eV in r²SCAN. A nearly gapless cell's index can be a fifth from the others'.", "check_against_measurements": {"summary": "Against measurements on chalcogenide films and glasses, this method's mean error, and its root-mean-square error in a change, were: density 3% low and 4% (32 cases, and 1 with no value); Young's modulus 14% low and 20% (32 cases); index 7% high and 11% (18 cases); dielectric constant κ 4% high and 24% (8 cases, and 2 with no value); Tauc gap 22% low and 29% (27 cases). Over amorphous materials of all sorts, they were 1% high and 2% for 50 bond lengths, and 1% high and 13% for 53 coordination numbers. Between like materials the Tauc gap did no better than predicting no change. There were too few cases to judge dielectric constant κ. No formation energy or thermal conductivity was compared.", "properties": {"density": {"bar": "met", "least_change_taken_as_resolved": "10%"}, "Young's modulus": {"bar": "missed, with an error in a change of 20%, against a bar of 13% and 44% for predicting no change", "least_change_taken_as_resolved": "22%"}, "refractive index": {"bar": "missed, with an error in a change of 11%, against a bar of 3.5% and 22% for predicting no change", "least_change_taken_as_resolved": "13%"}, "mean bond length": {"bar": "missed, with an error in a change of 2.7% among films, against a bar of 2% and 22% for predicting no change", "least_change_taken_as_resolved": "4%"}, "mean coordination number": {"bar": "missed, with an error in a change of 13% (15% among films), against a bar of 10% and 69% for predicting no change", "least_change_taken_as_resolved": "17%"}}, "failed": {"Tauc gap, between like materials": "an error in a change of 29%, against a bar of 9% and 24% for predicting no change"}}, "atoms_in_the_cell": {"Sb": 48, "Se": 52}, "density_g_per_cm3": 5.386, "youngs_modulus_gpa": 22.356, "mean_coordination": 2.62, "mean_bond_length_angstrom": 2.688, "formation_energy_ev_per_atom": -0.135, "static_dielectric_constant": 30.642, "refractive_index": 3.76, "tauc_gap_ev": 0.913, "bulk_modulus_gpa": 17.327, "shear_modulus_gpa": 8.699, "electronic_dielectric_constant": 13.254, "hse06_gap_between_levels_at_gamma_ev": 1.002, "failures": [], "structure_from_the_learned_potential": {"cubic_cell_side_angstrom": 14.446, "positions_angstrom": {"Sb": [[8.401, 11.89, 5.843], [9.27, 6.914, 7.535], [2.788, 3.64, 11.887], [4.784, 14.008, 5.61], [1.988, 4.369, 1.258], [0.72, 9.787, 8.263], [4.314, 8.211, 3.145], [9.34, 13.146, 9.236], [2.856, 6.848, 10.474], [10.569, 9.77, 11.255], [10.997, 9.36, 7.111], [6.806, 7.834, 6.224], [2.495, 14.178, 7.361], [5.148, 11.141, 5.707], [12.865, 0.828, 7.545], [6.946, 12.11, 14.124], [7.062, 10.631, 2.218], [12.856, 12.979, 0.95], [2.435, 11.389, 6.63], [1.1, 10.743, 14.31], [13.053, 4.574, 6.989], [13.03, 11.724, 5.66], [13.111, 2.312, 11.122], [6.496, 5.372, 10.286], [12.065, 0.323, 3.136], [5.686, 1.196, 9.583], [9.231, 6.773, 3.203], [5.465, 3.837, 6.523], [5.958, 2.538, 14.411], [6.334, 11.143, 10.564], [2.198, 5.115, 5.259], [9.791, 0.226, 12.531], [8.034, 2.911, 10.036], [12.555, 5.515, 0.244], [2.348, 10.594, 10.505], [4.187, 2.215, 3.923], [4.31, 11.115, 2.961], [13.336, 6.464, 10.539], [0.074, 8.152, 4.063], [2.047, 13.935, 12.346], [8.813, 1.518, 5.808], [4.046, 8.363, 13.799], [10.704, 9.663, 0.771], [8.547, 0.794, 1.968], [8.216, 3.858, 7.352], [0.735, 0.85, 0.099], [8.913, 6.747, 13.727], [11.088, 3.595, 1.905]], "Se": [[6.129, 8.246, 1.076], [0.118, 2.774, 8.142], [2.401, 7.867, 1.367], [10.866, 4.988, 4.124], [12.666, 7.718, 5.961], [9.457, 9.71, 4.919], [12.203, 10.961, 2.459], [8.382, 7.156, 9.968], [10.888, 5.408, 12.683], [1.018, 12.794, 1.551], [11.795, 7.493, 1.791], [4.005, 2.925, 8.451], [11.634, 2.554, 6.017], [3.692, 5.121, 13.845], [6.053, 0.28, 1.287], [12.058, 1.309, 13.378], [3.886, 4.901, 3.16], [6.767, 0.162, 7.199], [7.723, 2.632, 3.741], [0.943, 10.912, 4.519], [12.298, 9.576, 13.209], [11.599, 5.094, 9.116], [7.208, 13.499, 11.236], [4.939, 6.286, 7.318], [13.916, 14.072, 4.82], [10.613, 13.081, 6.728], [11.226, 1.206, 9.62], [2.951, 1.868, 1.22], [0.197, 12.089, 12.249], [7.41, 9.944, 12.645], [7.012, 5.989, 4.442], [7.862, 13.086, 3.58], [3.675, 12.742, 9.277], [9.49, 12.896, 0.038], [4.579, 1.658, 12.318], [0.012, 5.397, 3.927], [8.527, 2.308, 13.775], [13.862, 12.067, 8.115], [4.069, 8.834, 9.348], [8.471, 5.171, 1.287], [12.597, 8.866, 9.732], [6.738, 5.629, 12.865], [8.316, 10.704, 8.857], [11.207, 12.275, 10.848], [2.309, 7.846, 5.359], [0.579, 3.364, 13.271], [3.693, 10.99, 13.948], [1.382, 8.211, 12.09], [13.393, 2.461, 2.589], [1.976, 2.118, 5.043], [0.882, 6.322, 8.793], [0.859, 0.866, 10.502]]}}, "structure_relaxed_by_dft": {"cubic_cell_side_angstrom": 14.531, "positions_angstrom": {"Sb": [[8.472, 11.918, 5.87], [9.72, 6.831, 7.634], [2.442, 3.26, 12.05], [4.761, 13.931, 5.501], [2.073, 4.173, 1.331], [0.518, 9.703, 8.381], [4.434, 8.344, 3.086], [9.165, 13.474, 9.316], [3.222, 6.776, 10.254], [10.117, 10.08, 11.294], [11.307, 9.328, 7.333], [7.369, 8.14, 6.456], [2.567, 14.14, 7.419], [5.157, 11.115, 5.78], [12.886, 0.881, 7.641], [6.926, 12.506, 14.365], [7.243, 10.991, 2.348], [12.838, 13.095, 0.687], [2.472, 11.344, 6.776], [0.931, 10.274, 14.164], [13.433, 4.489, 7.174], [13.176, 11.827, 5.681], [13.226, 2.223, 11.376], [6.703, 5.436, 10.204], [12.048, 0.194, 3.073], [5.617, 1.3, 9.491], [9.429, 6.948, 3.119], [5.51, 4.117, 6.58], [5.585, 2.627, 0.009], [6.253, 11.38, 10.863], [2.166, 5.233, 5.228], [9.711, 0.46, 12.567], [8.079, 2.849, 9.91], [12.645, 5.423, 0.159], [2.361, 10.477, 10.52], [4.211, 2.382, 3.995], [4.408, 11.268, 2.989], [13.779, 6.567, 10.59], [0.015, 8.217, 4.084], [1.893, 13.673, 12.681], [8.662, 1.59, 5.531], [4.181, 8.31, 13.901], [10.569, 9.459, 0.882], [8.696, 1.104, 1.711], [8.315, 3.874, 7.26], [0.752, 0.106, 0.64], [8.925, 6.797, 13.63], [11.059, 3.614, 1.857]], "Se": [[6.235, 8.464, 1.0], [0.242, 2.57, 8.355], [2.506, 7.834, 1.354], [10.927, 5.04, 4.045], [12.715, 7.607, 5.974], [9.604, 9.64, 5.146], [11.563, 11.094, 2.505], [8.713, 7.102, 10.043], [11.028, 5.527, 12.677], [0.638, 12.03, 1.578], [12.4, 7.614, 1.518], [4.123, 3.28, 8.597], [11.713, 2.704, 6.213], [3.594, 4.925, 13.867], [6.188, 0.241, 1.276], [12.038, 1.211, 13.523], [4.028, 4.994, 3.303], [6.67, 0.353, 7.067], [7.611, 2.852, 3.533], [0.974, 11.055, 4.664], [11.88, 9.85, 13.213], [12.008, 5.114, 9.244], [7.029, 13.771, 11.432], [5.135, 6.575, 7.243], [13.909, 14.222, 4.825], [10.481, 13.249, 6.9], [11.357, 1.327, 9.79], [3.379, 1.846, 1.437], [0.09, 11.837, 12.224], [7.842, 10.181, 12.719], [7.204, 6.527, 4.425], [8.077, 13.247, 3.679], [3.652, 12.877, 9.439], [9.454, 13.188, 14.512], [4.447, 1.533, 12.395], [0.06, 5.537, 3.78], [8.5, 2.45, 13.933], [13.978, 12.119, 8.18], [4.2, 8.945, 9.269], [8.515, 5.364, 1.232], [12.894, 8.934, 9.899], [6.774, 5.564, 12.806], [8.003, 11.088, 8.936], [10.953, 12.524, 10.957], [2.352, 7.995, 5.227], [0.63, 2.774, 13.833], [3.504, 10.879, 13.963], [1.666, 8.057, 11.937], [13.294, 2.398, 2.586], [1.863, 2.332, 4.883], [1.092, 6.362, 8.709], [0.918, 0.728, 10.858]]}}, "run_times": ["melt and quench on a learned NEP in LAMMPS, and an anneal on PET-MAD-S 1.6, 6 runs (100 atoms): 722 to 860 s each on 4 vCPUs (AMD EPYC, Intel Xeon).", "r²SCAN+rVV10 relaxation in VASP, 6 runs (100 atoms): 578 to 2,541 s each on 16 vCPUs (AMD EPYC, Intel Xeon).", "r²SCAN response to a field in VASP, 3 runs (100 atoms): 1,702 to 3,765 s each on 16 vCPUs (AMD EPYC).", "r²SCAN+rVV10 elastic constants in VASP, 5 runs (100 atoms): 539 to 1,120 s each on 16 vCPUs (AMD EPYC).", "HSE06 levels in VASP, 3 runs (100 atoms): 133 to 164 s each on 16 vCPUs (AMD EPYC).", "r²SCAN optical spectrum in VASP, 3 runs (100 atoms): 327 to 635 s each on 16 vCPUs (AMD EPYC, Intel Xeon).", "r²SCAN+rVV10 force constants in VASP, 2 runs (100 atoms): 392 to 449 s each on 16 vCPUs (AMD EPYC)."]}